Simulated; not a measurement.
{"material": "amorphous Hf₅₉Si₂₃Ta₁₁La₇ oxide", "family": "amorphous high-κ oxides", "design": {"base": "Hf", "second": "La", "second_percent": 7, "third": "Si", "third_percent": 23, "fourth": "Ta", "fourth_percent": 11, "nitrogen": 0}, "nominal_atomic_percent": {"Hf": 19.54, "La": 2.32, "O": 66.89, "Si": 7.62, "Ta": 3.64}, "method": "One cell of this glass, which learned potentials quenched from the melt and DFT then relaxed. One cell's values scatter about the glass's. Springs kept the hot anions from pairing. So fast a quench leaves more disorder than a real glass has, and the composition may really crystallise or unmix. VASP then calculated the cells in r²SCAN+rVV10 at one k-point, without spin. A cell counts as relaxed if no force is over 0.15 eV/Å. A learned potential proposes how the ions follow a strain or a field, and directions in which it slides are pinned. That can leave one cell's modulus a fifth too high. The moduli are Voigt's averages, an upper bound. Neighbours are counted within 1.32 times the cation's usual distance to its three nearest anions, and their means are over the cations. The mean bond length averages each kind of bond's median. The formation energy is from the elements' crystals and molecules, whose runs had their own cutoff and k-meshes, with no correction. The electrons' responses are plain r²SCAN's. The spectrum is of independent electrons on a finer mesh, with the empty bands raised by HSE06's shift. Tauc's line is fitted where α is 30,000 to 200,000 per cm, and no gap is given where it ends well below the cells' lowest transitions. The index is at 633 nm, from ε∞ in a finite field, with that spectrum's dispersion.", "check_against_measurements": {"summary": "Against measurements on dense films and bulk glasses of oxides and oxynitrides, this method's mean error, and its root-mean-square error in a change, were: density 1% low and 5% (45 cases); Young's modulus 18% low and 21% (29 cases); index 1% high and 3% (34 cases); dielectric constant κ 3% low and 37% (76 cases); Tauc gap 13% low and 23% (31 cases, and 1 with no value). Over amorphous materials of all sorts, they were 1% high and 2% for 50 bond lengths, and 1% high and 13% for 53 coordination numbers. No formation energy or thermal conductivity was compared.", "properties": {"density": {"bar": "met", "least_change_taken_as_resolved": "12%"}, "Young's modulus": {"bar": "missed, with an error in a change of 21% (23% among films), against a bar of 11% and 64% for predicting no change", "least_change_taken_as_resolved": "26%"}, "refractive index": {"bar": "missed, with an error in a change of 4.1% among films, against a bar of 3.5% and 19% for predicting no change", "least_change_taken_as_resolved": "7%"}, "dielectric constant κ": {"bar": "missed, with an error in a change of 37% (45% among films), against a bar of 15% and 90% for predicting no change", "least_change_taken_as_resolved": "57%"}, "Tauc gap": {"bar": "missed, with an error in a change of 23%, against a bar of 9% and 39% for predicting no change", "least_change_taken_as_resolved": "26%"}, "mean bond length": {"bar": "missed, with an error in a change of 2.7% among films, against a bar of 2% and 22% for predicting no change", "least_change_taken_as_resolved": "4%"}, "mean coordination number": {"bar": "missed, with an error in a change of 13% (15% among films), against a bar of 10% and 69% for predicting no change", "least_change_taken_as_resolved": "17%"}}}, "atoms_in_the_cell": {"Hf": 19, "La": 2, "O": 65, "Si": 7, "Ta": 4}, "density_g_per_cm3": 7.64, "youngs_modulus_gpa": 115.472, "mean_coordination": 5.906, "mean_bond_length_angstrom": 2.052, "formation_energy_ev_per_atom": -3.445, "bulk_modulus_gpa": 113.915, "shear_modulus_gpa": 43.376, "failures": [], "structure_from_the_learned_potential": {"cubic_cell_side_angstrom": 10.73, "positions_angstrom": {"Hf": [[8.977, 10.599, 6.012], [8.455, 4.34, 7.987], [9.616, 3.956, 2.983], [6.097, 1.673, 6.098], [3.399, 4.246, 6.682], [3.227, 0.549, 7.267], [3.451, 9.581, 2.254], [5.969, 8.688, 6.802], [7.309, 2.925, 0.45], [7.721, 0.073, 9.18], [5.607, 5.56, 9.497], [2.006, 2.305, 1.662], [4.364, 4.672, 1.885], [4.274, 6.861, 4.575], [2.808, 3.118, 9.408], [1.85, 4.793, 3.927], [3.021, 8.029, 7.965], [0.44, 5.961, 8.558], [0.102, 10.195, 2.266]], "La": [[9.315, 7.243, 4.63], [0.162, 1.019, 9.406]], "O": [[4.759, 7.066, 8.419], [8.357, 4.303, 1.289], [0.998, 1.317, 3.26], [1.184, 2.771, 10.506], [2.02, 7.119, 9.579], [5.211, 10.599, 6.514], [9.785, 4.794, 9.319], [8.798, 9.476, 10.302], [4.432, 4.254, 8.587], [8.224, 5.731, 6.339], [1.913, 3.407, 5.521], [3.85, 6.063, 0.354], [10.533, 4.764, 6.906], [3.5, 3.346, 0.514], [7.398, 6.175, 8.722], [1.568, 9.74, 7.848], [4.445, 8.508, 3.452], [0.027, 5.463, 4.137], [9.111, 10.427, 3.303], [3.948, 8.222, 6.185], [7.609, 7.518, 3.098], [7.956, 4.911, 3.802], [4.903, 4.751, 5.495], [3.788, 0.925, 2.388], [5.717, 5.668, 3.188], [1.543, 9.75, 3.625], [7.012, 3.534, 6.425], [8.55, 1.534, 10.302], [9.777, 10.176, 7.885], [4.424, 9.859, 0.529], [6.057, 4.993, 0.696], [2.742, 0.462, 5.375], [0.739, 3.715, 2.331], [2.441, 8.305, 1.176], [10.07, 7.067, 10.421], [3.397, 1.107, 9.498], [8.567, 2.13, 2.42], [2.701, 5.849, 5.533], [4.106, 9.705, 8.596], [7.759, 1.138, 4.838], [5.941, 0.651, 9.809], [1.208, 6.087, 1.083], [10.395, 8.998, 5.794], [7.029, 3.709, 9.35], [1.695, 2.003, 7.782], [7.676, 9.101, 5.821], [10.548, 8.295, 1.986], [9.628, 2.475, 7.702], [1.202, 7.442, 7.189], [7.595, 0.771, 7.312], [6.511, 0.477, 2.598], [3.164, 3.437, 3.006], [9.839, 3.073, 4.827], [2.03, 4.689, 8.267], [4.255, 2.29, 6.935], [5.315, 2.031, 4.324], [9.778, 7.676, 8.098], [9.48, 6.066, 2.15], [7.415, 7.172, 0.418], [6.114, 6.968, 5.568], [3.175, 6.011, 2.999], [7.03, 8.876, 8.566], [0.17, 0.821, 5.621], [1.104, 0.389, 0.858], [5.695, 2.776, 1.807]], "Si": [[5.255, 1.554, 2.8], [10.516, 6.874, 1.226], [1.382, 0.436, 4.574], [7.971, 0.869, 3.241], [0.14, 8.824, 7.367], [2.466, 6.905, 0.412], [4.49, 10.667, 9.908]], "Ta": [[8.373, 7.752, 9.592], [6.797, 5.112, 5.299], [0.136, 2.981, 6.344], [7.379, 6.072, 2.017]]}}, "structure_relaxed_by_dft": {"cubic_cell_side_angstrom": 10.696, "positions_angstrom": {"Hf": [[8.933, 10.583, 5.985], [8.434, 4.391, 7.904], [9.585, 3.882, 2.961], [6.068, 1.693, 6.121], [3.387, 4.259, 6.668], [3.222, 0.532, 7.242], [3.422, 9.552, 2.258], [5.939, 8.637, 6.801], [7.238, 2.885, 0.39], [7.696, 0.076, 9.15], [5.637, 5.575, 9.465], [2.002, 2.278, 1.65], [4.35, 4.636, 1.886], [4.245, 6.844, 4.565], [2.832, 3.103, 9.368], [1.835, 4.769, 3.907], [3.017, 8.001, 7.916], [0.448, 5.96, 8.524], [0.071, 10.153, 2.287]], "La": [[9.306, 7.257, 4.541], [0.179, 0.996, 9.393]], "O": [[4.79, 7.07, 8.317], [8.322, 4.202, 1.267], [0.953, 1.299, 3.247], [1.201, 2.753, 10.469], [2.054, 7.071, 9.528], [5.188, 10.583, 6.531], [9.701, 4.896, 9.307], [8.751, 9.452, 10.308], [4.415, 4.3, 8.579], [8.227, 5.733, 6.239], [1.915, 3.405, 5.506], [3.881, 6.062, 0.359], [10.489, 4.77, 6.896], [3.506, 3.313, 0.513], [7.373, 6.205, 8.591], [1.564, 9.722, 7.819], [4.44, 8.468, 3.417], [0.01, 5.438, 4.105], [9.058, 10.334, 3.388], [3.927, 8.23, 6.135], [7.576, 7.469, 3.009], [7.942, 4.854, 3.746], [4.871, 4.776, 5.469], [3.749, 0.922, 2.398], [5.718, 5.596, 3.183], [1.548, 9.716, 3.624], [6.97, 3.563, 6.409], [8.535, 1.54, 10.254], [9.728, 10.148, 7.872], [4.432, 9.835, 0.551], [6.037, 4.916, 0.688], [2.753, 0.505, 5.344], [0.75, 3.691, 2.315], [2.414, 8.294, 1.15], [10.08, 7.156, 10.431], [3.357, 1.077, 9.469], [8.579, 2.036, 2.414], [2.675, 5.853, 5.532], [4.106, 9.651, 8.586], [7.707, 1.157, 4.843], [5.915, 0.695, 9.78], [1.227, 6.048, 1.073], [10.356, 8.996, 5.764], [7.001, 3.752, 9.284], [1.665, 1.989, 7.747], [7.644, 9.077, 5.835], [10.547, 8.209, 2.144], [9.585, 2.499, 7.706], [1.197, 7.433, 7.149], [7.57, 0.803, 7.296], [6.455, 0.439, 2.636], [3.15, 3.413, 3.004], [9.817, 3.053, 4.828], [2.005, 4.649, 8.238], [4.225, 2.308, 6.977], [5.266, 2.041, 4.348], [9.756, 7.659, 8.071], [9.445, 5.979, 2.084], [7.363, 7.053, 0.342], [6.101, 6.964, 5.514], [3.167, 5.989, 2.989], [7.007, 8.865, 8.559], [0.178, 0.821, 5.628], [1.101, 0.349, 0.873], [5.677, 2.749, 1.826]], "Si": [[5.217, 1.545, 2.828], [10.51, 6.852, 1.257], [1.378, 0.442, 4.568], [7.924, 0.826, 3.26], [0.139, 8.814, 7.334], [2.482, 6.882, 0.406], [4.479, 10.63, 9.887]], "Ta": [[8.368, 7.727, 9.551], [6.768, 5.112, 5.23], [0.152, 2.968, 6.358], [7.363, 5.975, 1.974]]}}, "run_times": ["melt and quench on the learned potential PET-MAD-S 1.6 (with VASP's single points, to correct its pressure), 6 runs (97 to 103 atoms): 5,239 to 7,004 s each on 4 vCPUs (AMD EPYC, Intel Xeon).", "r²SCAN+rVV10 relaxation in VASP, 6 runs (97 to 103 atoms): 524 to 2,275 s each on 16 vCPUs (AMD EPYC, Intel Xeon).", "r²SCAN response to a field in VASP, 4 runs (97 to 103 atoms): 1,368 to 3,662 s each on 16 vCPUs (AMD EPYC, Intel Xeon).", "r²SCAN+rVV10 force constants in VASP, 4 runs (97 to 103 atoms): 525 to 723 s each on 16 vCPUs (AMD EPYC, Intel Xeon).", "r²SCAN+rVV10 elastic constants in VASP, 6 runs (97 to 103 atoms): 1,335 to 1,635 s each on 16 vCPUs (AMD EPYC, Intel Xeon).", "HSE06 levels in VASP, 4 runs (97 to 103 atoms): 300 to 457 s each on 16 vCPUs (AMD EPYC, Intel Xeon).", "r²SCAN optical spectrum in VASP, 4 runs (97 to 103 atoms): 629 to 1,157 s each on 16 vCPUs (AMD EPYC, Intel Xeon)."]}